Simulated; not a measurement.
{"formula": "KMg4(PO4)3", "space_group": "Pnnm", "property": "effective masses", "method": {"name": "r²SCAN without spin–orbit coupling or phonons, as the bare bands' conductivity masses, averaged over each edge's carriers at 300 K", "program": "The DFT code and BoltzTraP2 26.3.1", "known_error": "We have no test on bands as narrow as its holes', whose masses depend strongly on the functional, and whose real carriers often hop as small polarons, while in our tests the electrons' masses of 12 semiconductors were 8% off HSE06's."}, "notes": ["A carrier's mass is the harmonic mean over directions.", "The distance to the next band is the least at one k-point, among the states within 0.1 eV of the edge.", "A density-of-states mass gives the effective density of states at 300 K, and can lie under the conductivity mass where a band isn't parabolic.", "The remaining notes are on the crystal's structure and ground state.", "The gap in r²SCAN is typically 20 to 30% too narrow, by our tests."], "values": {"electron_mass_mₑ": 0.5, "electron_masses_by_direction_mₑ": {"along a": 0.49, "along c": 0.49, "along b": 0.53}, "electron_density_of_states_mass_mₑ": 0.5, "effective_density_of_conduction_states_at_300_K_per_cm3": 8.9e+18, "conduction_bottom_at": "Γ", "distance_to_the_next_conduction_band_eV": 0.42, "hole_mass_mₑ": 12, "hole_masses_by_direction_mₑ": {"along c": 6.3, "along b": 15, "along a": 37}, "hole_density_of_states_mass_mₑ": 9.7, "effective_density_of_valence_states_at_300_K_per_cm3": 7.6e+20, "valence_top_at": "Γ", "distance_to_the_next_valence_band_eV": 0.0}, "structure": {"cell": {"a": 9.554, "b": 16.392, "c": 6.153}, "sites": [["K", "4g", 0.1979, 0.0358, 0], ["Mg", "4g", 0.0374, 0.5913, 0], ["Mg", "4g", 0.4814, 0.6423, 0], ["Mg", "8h", 0.25, 0.798, 0.2463], ["P", "4g", 0.0436, 0.2222, 0], ["P", "4g", 0.2919, 0.4635, 0], ["P", "4g", 0.4538, 0.166, 0], ["O", "4g", 0.1068, 0.3107, 0], ["O", "4g", 0.1172, 0.7728, 0], ["O", "4g", 0.1329, 0.4791, 0], ["O", "4g", 0.3631, 0.5458, 0], ["O", "4g", 0.3832, 0.2541, 0], ["O", "4g", 0.385, 0.821, 0], ["O", "8h", 0.0924, 0.6214, 0.2968], ["O", "8h", 0.101, 0.1834, 0.2076], ["O", "8h", 0.1629, 0.9104, 0.3028]], "relaxed_in": "r²SCAN", "starting_structure": "a calculated one from the Materials Project"}, "ground_state": {"method": "r²SCAN", "program": "dft", "energy_above_hull_meV_per_atom": 0, "magnetic_order": "none"}, "run_times": {"this_property": ["r²SCAN single point with band energies, 6 runs (80 atoms, 12 k-points): from 18 s (bands at 18 k-points) to 8.1 min (bands at 320 k-points) on 16 vCPUs, summing to 17 min.", "BoltzTraP2, band interpolation and Boltzmann transport (80 atoms, 23 bands, 254 irreducible k-points): 9 s on 4 vCPUs (AMD EPYC).", "Together these used 4.6 vCPU-hours."]}}